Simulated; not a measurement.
{"formula": "NaLaSe2", "space_group": "R-3m", "property": "refractive index and optical absorption", "method": {"name": "r²SCAN+rVV10 by independent particles, moved to HSE06's gap, without excitons, local fields, phonons or spin–orbit coupling", "program": "dft", "known_error": "In our tests on 54 crystals with direct gaps over 1.2 eV, it missed the refractive index measured below the gap by 3% on average, while Abbe numbers were about a quarter too high, and absorption near the edge was often only half the measured."}, "notes": ["r²SCAN+rVV10 misplaces the f levels of La, so the transitions from or to them are unreliable.", "The onsets share the error of HSE06's gap. In our tests on 150 semiconductors to which it gave 1 to 4 eV, HSE06 missed the measured gap by 0.3 eV on average, and was up to about 1 eV too narrow in ionic ones.", "Coordinates of k are in the reciprocal axes of the conventional cell.", "The remaining notes are on the crystal's structure and ground state.", "The gap in r²SCAN+rVV10 is typically 20 to 30% too narrow, by our tests."], "caution": "Some of these results are doubtful; see the notes after them.", "structure": {"cell": {"a": 4.351, "c": 20.517}, "sites": [["Na", "3a", 0, 0, 0], ["La", "3b", 0, 0, 0.5], ["Se", "6c", 0, 0, 0.2474]], "relaxed_in": "r²SCAN+rVV10", "starting_structure": "a calculated one from the Materials Project"}, "values": {"refractive_index_at_long_wavelengths": 2.35, "electronic_permittivity": 5.51, "refractive_index_at_589_nm": 2.51, "refractive_index_at_589_nm_by_polarisation": {"across c": 2.56, "along c": 2.4}, "birefringence_at_long_wavelengths": 0.125, "birefringence_at_589_nm": 0.156, "abbe_number": 10, "onset_of_direct_absorption_at_1_per_μm_eV": 3.41, "onset_above_band_gap_eV": 0.6, "onset_of_direct_absorption_at_10_per_μm_eV": 3.45, "direct_absorption_at_589_nm_per_μm": 0, "efficiency_of_an_ideal_solar_cell_0.5_μm_thick_by_direct_absorption_percent": 1.3}, "ground_state": {"method": "r²SCAN+rVV10", "program": "dft", "energy_above_hull_meV_per_atom": 0, "magnetic_order": "none"}, "notes_on_the_results": {"notes": ["Every transition is moved up by 0.44 eV, which makes the least direct gap 3.41 eV, as in HSE06. The band gap in HSE06 is 2.81 eV, and without phonons nothing is absorbed between the two.", "The transition across r²SCAN+rVV10's least direct gap, at the zone-boundary point k = (0, 0.5, 1), is allowed: its Kane energy 2|p|²/m is 1.72 eV, as a mean over polarisations (0.86 across c and 3.4 along c). Another strong transition lies only 0.08 eV higher, and isn't counted.", "Up to 10 eV, the mean ε₂, smoothed, has peaks of 7.8 at 4.0 eV, 6.8 at 4.6 eV, 9.6 at 6.5 eV and 9.1 at 7.0 eV.", "Sunlight (AM1.5G) offers 3.0 mA/cm² above the band gap of 2.81 eV, of which a film 500 nm thick on a mirror, with no reflection at its front, absorbs 0.6 by direct transitions. With only the radiative loss of a perfect absorber with that gap, a film's efficiency would be 1.3%. With so indirect a gap a real film also absorbs with a phonon's help, as silicon does, and could be far more efficient.", "Spin–orbit coupling, which is left out, narrows the band gap by 0.07 eV, and may move the onsets by as much."]}, "run_times": {"this_property": ["HSE06 single point with band energies (4 atoms, 108 k-points, bands at 4 k-points): 12 s on 16 vCPUs (AMD EPYC).", "r²SCAN+rVV10 single point with independent-particle optics, 2 runs (4 atoms, 196 k-points): 10 s (1 k-point for the optics, 22 empty bands) and 3.3 min (33 empty bands) on 4 vCPUs (AMD EPYC).", "Together these used 17 vCPU-minutes."]}}